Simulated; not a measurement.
{"material": "amorphous Sn₆₂In₂₁Ga₁₇ oxide", "family": "amorphous oxide semiconductors", "design": {"base": "Sn", "second": "Ga", "second_percent": 17, "third": "In", "third_percent": 21, "fourth": null, "fourth_percent": 0}, "nominal_atomic_percent": {"Ga": 6.05, "In": 7.47, "O": 64.41, "Sn": 22.06}, "method": "One cell of this glass, which learned potentials quenched from the melt and DFT then relaxed. One cell's values scatter about the glass's. Springs kept the hot anions from pairing. So fast a quench leaves more disorder than a real glass has, and the composition may really crystallise or unmix. VASP then calculated the cells in r²SCAN+rVV10 at one k-point, without spin. A cell counts as relaxed if no force is over 0.15 eV/Å. A learned potential proposes how the ions follow a strain or a field, and directions in which it slides are pinned. That can leave one cell's modulus a fifth too high. The moduli are Voigt's averages, an upper bound. Neighbours are counted within 1.32 times the cation's usual distance to its three nearest anions, and their means are over the cations. The mean bond length averages each kind of bond's median. The formation energy is from the elements' crystals and molecules, whose runs had their own cutoff and k-meshes, with no correction. The electrons' responses are plain r²SCAN's. ε∞ is from our DFT code, by perturbation theory on a 3×3×3 mesh, with the cells as VASP had relaxed them. The ions' part of κ is VASP's, with Born charges from a finite field at one k-point. The spectrum is VASP's, of independent electrons on a 3×3×3 mesh, with the empty bands raised by HSE06's shift. Tauc's line is fitted where α is 30,000 to 200,000 per cm, and no gap is given where it ends well below the cells' lowest transitions. The index is at 633 nm, from our DFT code's ε∞, with that spectrum's dispersion.", "check_against_measurements": {"summary": "Against measurements on dense films and bulk glasses of oxides and oxynitrides, this method's mean error, and its root-mean-square error in a change, were: density 1% low and 5% (45 cases); Young's modulus 18% low and 21% (29 cases); index 1% high and 3% (34 cases); dielectric constant κ 3% low and 37% (76 cases); Tauc gap 13% low and 23% (31 cases, and 1 with no value). Over amorphous materials of all sorts, they were 1% high and 2% for 50 bond lengths, and 1% high and 13% for 53 coordination numbers. No formation energy or thermal conductivity was compared. Those cases had ε∞ from VASP's finite field at one k-point, so the index and κ with our DFT code's ε∞ haven't been compared with measurements.", "properties": {"density": {"bar": "met", "least_change_taken_as_resolved": "12%"}, "Young's modulus": {"bar": "missed, with an error in a change of 21% (23% among films), against a bar of 11% and 64% for predicting no change", "least_change_taken_as_resolved": "26%"}, "refractive index": {"bar": "missed, with an error in a change of 4.1% among films, against a bar of 3.5% and 19% for predicting no change", "least_change_taken_as_resolved": "7%"}, "dielectric constant κ": {"bar": "missed, with an error in a change of 37% (45% among films), against a bar of 15% and 90% for predicting no change", "least_change_taken_as_resolved": "57%"}, "mean bond length": {"bar": "missed, with an error in a change of 2.7% among films, against a bar of 2% and 22% for predicting no change", "least_change_taken_as_resolved": "4%"}, "mean coordination number": {"bar": "missed, with an error in a change of 13% (15% among films), against a bar of 10% and 69% for predicting no change", "least_change_taken_as_resolved": "17%"}}}, "atoms_in_the_cell": {"Ga": 6, "In": 8, "O": 67, "Sn": 23}, "density_g_per_cm3": 6.601, "youngs_modulus_gpa": 141.03, "mean_coordination": 5.757, "mean_bond_length_angstrom": 2.067, "formation_energy_ev_per_atom": -1.819, "static_dielectric_constant": 15.042, "refractive_index": 2.132, "bulk_modulus_gpa": 146.224, "shear_modulus_gpa": 52.652, "electronic_dielectric_constant": 4.319, "hse06_gap_between_levels_at_gamma_ev": 2.332, "failures": [], "structure_from_the_learned_potential": {"cubic_cell_side_angstrom": 10.907, "positions_angstrom": {"Ga": [[5.287, 7.392, 1.565], [8.218, 7.282, 9.043], [6.161, 3.158, 5.816], [7.852, 9.111, 0.878], [4.416, 4.882, 3.532], [1.065, 0.952, 7.744]], "In": [[5.616, 4.459, 0.359], [2.338, 9.182, 8.76], [6.129, 6.383, 5.86], [7.481, 4.442, 8.482], [3.21, 1.91, 9.97], [4.65, 1.922, 3.027], [9.558, 10.897, 9.377], [5.592, 9.788, 3.968]], "O": [[3.968, 10.218, 5.261], [9.554, 5.278, 3.278], [8.243, 2.214, 2.682], [4.966, 0.82, 10.413], [1.233, 5.815, 6.406], [7.09, 8.234, 5.482], [9.059, 9.827, 7.234], [1.885, 1.629, 6.171], [3.327, 3.539, 2.903], [7.887, 10.786, 1.66], [1.004, 4.871, 9.375], [3.409, 6.323, 8.299], [6.883, 8.397, 8.305], [10.26, 4.226, 6.325], [10.073, 7.293, 5.22], [6.093, 8.744, 0.45], [7.561, 0.466, 9.897], [2.624, 10.869, 0.177], [9.557, 3.894, 8.824], [4.186, 5.687, 5.122], [7.938, 3.338, 5.194], [1.418, 5.736, 3.389], [1.401, 9.342, 2.501], [5.739, 10.896, 7.416], [7.362, 5.941, 4.261], [4.794, 7.703, 6.823], [4.565, 6.497, 10.679], [9.531, 6.39, 10.232], [5.896, 2.564, 1.429], [0.644, 10.264, 5.309], [8.604, 6.088, 7.617], [7.772, 4.647, 1.341], [1.461, 2.316, 0.931], [7.114, 0.007, 4.87], [6.744, 6.116, 9.557], [8.365, 7.535, 1.797], [2.829, 0.214, 8.136], [9.222, 9.401, 3.767], [8.82, 8.84, 10.157], [10.849, 10.101, 0.099], [10.712, 4.3, 0.999], [6.212, 8.114, 3.079], [1.794, 7.71, 10.188], [10.636, 7.591, 8.284], [6.06, 4.636, 6.936], [6.796, 3.106, 9.984], [1.307, 2.094, 9.204], [5.839, 3.731, 3.915], [10.138, 1.418, 7.848], [0.068, 7.25, 1.401], [0.442, 10.107, 8.299], [3.693, 8.345, 1.636], [4.867, 1.936, 5.229], [2.315, 0.75, 3.39], [2.705, 7.801, 4.247], [5.216, 5.648, 2.098], [7.312, 2.337, 7.393], [0.615, 3.402, 3.93], [2.348, 5.626, 1.157], [1.932, 8.499, 6.784], [4.488, 2.266, 8.068], [4.822, 10.86, 2.352], [4.24, 9.07, 9.524], [10.642, 0.795, 2.789], [9.734, 1.326, 5.117], [9.593, 1.752, 10.852], [3.726, 3.905, 10.413]], "Sn": [[8.733, 0.382, 3.536], [7.666, 1.786, 0.711], [2.978, 6.861, 6.251], [1.949, 7.373, 2.229], [3.932, 0.895, 6.627], [7.177, 9.724, 6.742], [7.768, 4.127, 3.33], [9.166, 2.552, 6.583], [4.432, 10.005, 0.469], [5.166, 7.393, 8.909], [0.739, 1.477, 4.484], [1.496, 3.993, 2.167], [10.881, 3.163, 10.235], [10.765, 8.098, 10.464], [8.289, 7.692, 3.886], [9.429, 5.846, 1.272], [10.576, 5.531, 7.958], [2.738, 5.69, 10.09], [2.264, 9.733, 4.298], [10.749, 8.834, 6.602], [1.099, 0.222, 1.449], [0.037, 5.373, 4.783], [6.14, 1.418, 8.862]]}}, "structure_relaxed_by_dft": {"cubic_cell_side_angstrom": 10.894, "positions_angstrom": {"Ga": [[5.29, 7.39, 1.577], [8.211, 7.275, 9.03], [6.142, 3.143, 5.806], [7.846, 9.1, 0.883], [4.405, 4.885, 3.527], [1.061, 0.952, 7.734]], "In": [[5.621, 4.455, 0.353], [2.336, 9.177, 8.755], [6.128, 6.373, 5.861], [7.47, 4.433, 8.466], [3.207, 1.913, 9.965], [4.626, 1.916, 3.015], [9.542, 10.886, 9.366], [5.585, 9.8, 3.968]], "O": [[3.954, 10.201, 5.26], [9.542, 5.265, 3.275], [8.247, 2.221, 2.674], [4.962, 0.819, 10.401], [1.232, 5.805, 6.402], [7.118, 8.207, 5.499], [9.05, 9.823, 7.222], [1.886, 1.633, 6.16], [3.316, 3.536, 2.895], [7.871, 10.781, 1.661], [1.003, 4.87, 9.363], [3.409, 6.31, 8.284], [6.873, 8.402, 8.311], [10.254, 4.21, 6.32], [10.072, 7.285, 5.201], [6.087, 8.732, 0.445], [7.548, 0.453, 9.889], [2.615, 10.843, 0.165], [9.538, 3.897, 8.818], [4.178, 5.672, 5.132], [7.929, 3.329, 5.185], [1.411, 5.735, 3.385], [1.388, 9.331, 2.494], [5.72, 10.88, 7.406], [7.341, 5.928, 4.247], [4.792, 7.71, 6.817], [4.564, 6.492, 10.668], [9.525, 6.373, 10.214], [5.886, 2.557, 1.431], [0.648, 10.251, 5.301], [8.587, 6.081, 7.589], [7.765, 4.631, 1.327], [1.471, 2.308, 0.928], [7.116, 0.019, 4.875], [6.736, 6.102, 9.545], [8.347, 7.511, 1.793], [2.827, 0.217, 8.132], [9.214, 9.39, 3.744], [8.808, 8.831, 10.145], [10.831, 10.09, 0.099], [10.7, 4.292, 0.996], [6.216, 8.123, 3.089], [1.792, 7.694, 10.179], [10.61, 7.582, 8.274], [6.04, 4.622, 6.936], [6.794, 3.096, 9.97], [1.308, 2.104, 9.188], [5.826, 3.722, 3.908], [10.115, 1.427, 7.851], [0.062, 7.247, 1.4], [0.438, 10.092, 8.292], [3.681, 8.336, 1.638], [4.857, 1.911, 5.21], [2.324, 0.753, 3.379], [2.694, 7.784, 4.247], [5.231, 5.64, 2.098], [7.298, 2.316, 7.378], [0.619, 3.398, 3.927], [2.343, 5.623, 1.154], [1.926, 8.483, 6.785], [4.485, 2.271, 8.049], [4.815, 10.847, 2.337], [4.236, 9.058, 9.513], [10.627, 0.803, 2.781], [9.727, 1.312, 5.122], [9.574, 1.759, 10.834], [3.726, 3.901, 10.405]], "Sn": [[8.725, 0.387, 3.534], [7.656, 1.785, 0.711], [2.977, 6.852, 6.251], [1.942, 7.366, 2.227], [3.918, 0.894, 6.619], [7.164, 9.711, 6.74], [7.753, 4.12, 3.324], [9.149, 2.546, 6.571], [4.427, 9.991, 0.464], [5.165, 7.387, 8.899], [0.741, 1.476, 4.475], [1.494, 3.989, 2.159], [10.865, 3.163, 10.214], [10.752, 8.09, 10.448], [8.279, 7.679, 3.881], [9.419, 5.833, 1.27], [10.563, 5.526, 7.946], [2.74, 5.685, 10.075], [2.263, 9.72, 4.283], [10.735, 8.823, 6.59], [1.094, 0.223, 1.441], [0.039, 5.36, 4.779], [6.132, 1.412, 8.85]]}}, "run_times": ["r²SCAN response to a field in our DFT code, 4 runs (101 to 104 atoms): 28 to 35 s each on one H100."]}